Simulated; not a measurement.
{"formula": "Na2Tl3Br5", "space_group": "C2/m", "property": "relaxed structure and formation energy", "method": {"name": "r²SCAN+rVV10", "program": "our DFT code"}, "notes": ["A learned potential took the relaxation's first steps, and DFT finished it. No distortion of lower symmetry was looked for, except any that an order of spins or orbitals brings, so the crystal may be unstable against one.", "The values with spin–orbit coupling rest on a further run, with no atom moved. All the others leave it out. In our tests on six compounds, our DFT code and VASP differed by 0.01 eV per atom on average in the coupling's effect on the formation energy.", "The hull is built from a list of measured and predicted phases of these elements, in the same method. Most of those were relaxed by a learned potential and then loosely by DFT, which in a few left the potential's cell as it was.", "Without spin–orbit coupling, which lowers free atoms of Tl, Pb, Bi and Po, the cohesive energy is too high.", "A label such as Tl1 counts that element's sites, in the structure's order.", "The formation energy is relative to bcc Na, hcp Tl and solid Br₂.", "Our list of phases has no other structure of this formula, so none was compared.", "Without spin–orbit coupling, the gap in r²SCAN+rVV10 of a halide of Tl or Pb is typically about 10% too narrow.", "With spin–orbit coupling a gap in r²SCAN+rVV10 is usually too narrow, so it needn't be nearer the real one than the gap without."], "structure": {"cell": {"a": 14.566, "b": 4.418, "c": 11.374, "beta": 120.82}, "sites": [["Na", "4i", 0.4001, 0, 0.5876], ["Tl", "2a", 0, 0, 0], ["Tl", "4i", 0.214, 0, 0.7976], ["Br", "2c", 0, 0, 0.5], ["Br", "4i", 0.1933, 0, 0.3294], ["Br", "4i", 0.4136, 0, 0.133]], "relaxed_in": "r²SCAN+rVV10", "before_relaxation": {"source": "a calculated one from the Alexandria database", "space_group": "C2/m", "cell": {"a": 15.067, "b": 4.553, "c": 11.428, "beta": 120.25}, "sites": [["Na", "4i", 0.3981, 0, 0.5914], ["Tl", "2a", 0, 0, 0], ["Tl", "4i", 0.206, 0, 0.7935], ["Br", "2c", 0, 0, 0.5], ["Br", "4i", 0.1959, 0, 0.327], ["Br", "4i", 0.4136, 0, 0.129]]}}, "values": {"formation_energy_eV_per_atom": -1.259, "energy_above_hull_meV_per_atom": 33, "cohesive_energy_eV_per_atom": 2.93, "band_gap_eV": 2.73, "gap_is_direct": false, "least_direct_gap_eV": 2.98, "density_g_per_cm3": 5.59, "volume_Å3_per_atom": 31.43, "magnetic_order": "none", "formation_energy_with_spin_orbit_eV_per_atom": -1.208, "band_gap_with_spin_orbit_eV": 2.5, "least_direct_gap_with_spin_orbit_eV": 2.75, "dimensions_of_bonding": 3, "is_polar": false, "nearest_neighbours_Å": {"Na–Br": 2.94, "Tl–Br": 3.22}, "neighbours": {"Na": "6 Br (2 at 2.94, 2 at 2.99 and 2 at 3.08 Å) [NaBr₆ octahedron, angles 85 to 95°]", "Tl1": "6 Br (4 at 3.27 and 2 at 3.34 Å) [TlBr₆ octahedron, angles 78 to 102°]", "Tl2": "6 Br at 3.22 to 3.41 Å [TlBr₆ octahedron, angles 84 to 101°]", "Br1": "4 Na at 3.08 Å and 2 Tl at 3.22 Å", "Br2": "3 Na (1 at 2.94 and 2 at 2.99 Å) and 3 Tl (2 at 3.28 and 1 at 3.34 Å)", "Br3": "1 Na at 2.94 Å and 5 Tl (2 at 3.23, 2 at 3.27 and 1 at 3.41 Å)"}, "lowest_mixture_of_other_formulas": [{"formula": "TlBr", "space_group": "Pm-3m", "share_of_atoms": 0.6, "formation_energy_eV_per_atom": -0.954, "structure_is_from": "the Materials Project"}, {"formula": "NaBr", "space_group": "Fm-3m", "share_of_atoms": 0.4, "formation_energy_eV_per_atom": -1.8, "structure_is_from": "the Materials Project"}], "energy_above_that_mixture_meV_per_atom": 33}, "notes_on_the_results": {"notes": ["Through its 6 Br, Na shares edges with 5 Na and 7 Tl, and corners with 2 Na (Na–Br–Na 180°) and 4 Tl. Through its 6 Br, Tl1 shares edges with 4 Na and 8 Tl, and corners with 2 Na and 4 Tl (Tl–Br–Tl 168°). Through its 6 Br, Tl2 shares edges with 5 Na and 7 Tl, and corners with 3 Na and 3 Tl (Tl–Br–Tl 168 to 180°).", "No moments survive from a start with parallel spins.", "The band gap is indirect, from the zone-boundary point k = (1, 0, 0) to the zone-boundary point k = (0.5, 0.5, −0.5). The least direct gap lies at the zone-boundary point k = (0, 0, 0.5). Here k is in the reciprocal axes of the conventional cell."], "on_the_method": {"known_error": "On compounds with a large volume per atom in our tests, it missed measured formation enthalpies by 0.06 eV per atom and volumes by 1.7% on average. Its competing phases and elements may have used any of our builds. Put on one zero, their energies agreed within 0.13 meV per atom in nine of ten, but about one magnetic run in fifty ended in another state."}}, "run_times": {"relaxation_and_ground_state": ["The learned potential PET-MAD, first guess at the structure, which DFT may not use (10 atoms): 12 s on 4 vCPUs (Intel Xeon).", "Our DFT code, r²SCAN+rVV10 single point, 2 runs (10 atoms): 7 s (20 k-points) and 20 s (30 k-points, spin-polarised) on 4 vCPUs (Intel Xeon).", "Our DFT code, r²SCAN+rVV10 relaxation, 2 runs (10 atoms): 8 s (30 k-points, 6 steps) and 9 s (120 k-points, 2 steps) on 16 vCPUs (Intel Xeon).", "Our DFT code, r²SCAN+rVV10 single point with band energies, 2 runs (10 atoms, 30 k-points): 9 s (bands at 84 k-points) and 13 s (bands at 54 k-points) on 16 vCPUs (Intel Xeon).", "Our DFT code, r²SCAN+rVV10+SOC single point with band energies, 2 runs (10 atoms, 20 k-points): 13 s (bands at 11 k-points) and 13 s (with a search for the band edges over many further k-points) on 16 vCPUs (Intel Xeon).", "Together these used 20 vCPU-minutes."]}}